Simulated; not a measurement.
{"formula": "Sc2NiAl4Si2", "space_group": "I4/mmm", "property": "optical response and colour of a metal", "method": {"name": "r²SCAN", "program": "dft", "known_error": "In our tests on 21 metals, its reflectance near 633 nm missed the measured one by 4 percentage points in the median, but by 19 to 28 in copper, TiN and AuAl₂, and in an earlier test by 38 in VN."}, "notes": ["The spectrum is that of independent particles, without local fields or spin–orbit coupling. The free electrons' damping isn't calculated, but taken as 0.1 eV. The transitions between bands are smeared by 0.1 eV, and their lifetimes, which would smooth peaks and dips, are left out.", "A reflectance is a flat surface's at normal incidence, and the colour is that of its mirror reflection in daylight. They and ε are means over polarisations. The film is free-standing and has that mean ε, and the sunlight is AM1.5G. The sphere is far smaller than the wavelength, and a value for a range is a mean over photon energy. The dip is the lowest clear local minimum from 390 to 750 nm, and its place is only rough.", "The lowest plasmon is taken as the first energy at which ε₁ rises through zero with an ε₂ under 2, or under 5 if that zero is sharp. The strongest peak of energy loss can lie far higher. Over 8 eV ε₁ often grazes zero, so the plasmon can be many eV wide, and another zero could have counted. Its energy hasn't been tested against measurement."], "structure": {"cell": {"a": 3.987, "c": 18.611}, "sites": [["Sc", "4e", 0, 0, 0.1884], ["Ni", "2a", 0, 0, 0], ["Al", "8g", 0, 0.5, 0.0711], ["Si", "4e", 0, 0, 0.334]], "relaxed_in": "r²SCAN", "starting_structure": "a calculated one, made by putting other elements into a structure from the Materials Project or the Crystallography Open Database and relaxing it with the learned potential PET-OMat"}, "values": {"unscreened_plasma_energy_of_free_electrons_eV": 3.68, "least_unscreened_plasma_energy_over_polarisations_eV": 1.89, "polarisation_of_plasmon_and_onset": "across c", "lowest_plasmon_eV": 16.47, "interband_onset_eV": null, "reflectance_percent": {"450 nm": 51, "550 nm": 48, "633 nm": 48, "650 nm": 49}, "permittivity_at_633_nm": {"ε1": 5.6, "ε2": 18}, "dip_in_reflectance": {"wavelength_nm": 540, "reflectance_percent": 48}, "interband_ε2": {"0.5 eV": 19, "0.75 eV": 19, "1 eV": 22, "1.25 eV": 24, "1.5 eV": 22, "2 eV": 18, "3 eV": 18, "5 eV": 11}, "colour_CIELAB": {"L*": 75, "a*": 1, "b*": -2, "C*": 2}, "sunlight_absorbed_by_an_opaque_piece_percent": 48, "daylight_through_a_10_nm_film_percent": 24, "width_of_hyperbolic_range_eV": 0.22, "absorption_of_a_small_sphere_in_water_um2_per_um3": {"400 to 700 nm": 11, "700 to 1350 nm": 5.3}, "mean_interband_ε2_from_800_to_2500_nm": 21}, "ground_state": {"method": "r²SCAN", "program": "dft", "energy_above_hull_meV_per_atom": 7, "magnetic_order": "none"}, "notes_on_the_results": {"notes": ["The free electrons' plasma energy is 3.68 eV (4.3 across c and 1.9 along c). The plasmon is given for light polarised across c, where the crystal conducts best. That polarisation's ε₁ first rises through zero at 0.98 eV, but with an ε₂ of 18 that is too damped to count as a plasmon. The lowest zero that is sharp, or has little loss, is the plasmon at 16.47 eV.", "Up to 8 eV, the mean ε₂ of the transitions between bands has a local peak of 24 at 1.2 eV. For light polarised across c, the ε₂ of the transitions between bands is already over 1 at 0.3 eV, the lowest energy that is looked at, so no onset is given. A clear window, in which it stays under 1 just above the plasmon, is looked for only where the plasmon lies under 5 eV.", "At 633 nm, by axis, ε is 9.1 + 15i across c and −1.3 + 25i along c. Depending on the polarisation, it reflects 44% across c and 58% along c, a contrast of 15 points by the unrounded values.", "The absorption of a small sphere of it in water has no strong, clear peak between 0.5 and 5 eV, but rises to 44 μm² per μm³ by 5 eV. The sphere's plasmon needs ε₁ near −3.5 and a small ε₂.", "From 0.41 eV to 0.63 eV the crystal is hyperbolic: ε₁ is negative for one polarisation and positive for another, and in both larger in size than ε₂. The loss matters least at 0.47 eV, where ε is −62 + 40i across c and 26 + 16i along c. Its lower end is set by the positive ε₁, and just beyond it ε is 18 + 19i along c. Its upper end is set by the negative ε₁, and just beyond it ε is −25 + 26i across c."]}, "run_times": {"this_property": ["r²SCAN single point with independent-particle optics (9 atoms, 512 k-points, 60 empty bands): 4.2 min on 4 vCPUs (AMD EPYC)."]}}